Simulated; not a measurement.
{"formula": "La6Au5In", "space_group": "Immm", "property": "Bader charges", "method": {"name": "r²SCAN, with Bader's analysis of the density", "program": "our DFT code", "known_error": "In our tests on over 100 crystals, our DFT code's and VASP's mean charges of an element differed by 0.01 e in the median, and by about 0.3 e at most, in perchlorates, where our DFT code's match a calculation with all the electrons."}, "notes": ["A Bader charge is not an oxidation state: in a salt it's usually smaller, and in an alloy it also counts how the atoms share the space.", "Our own script averages the atoms' charges, and gives any maximum of the density on a bond between two like atoms of a non-metal or metalloid to those atoms.", "Electrons between the atoms, as in an electride, count as an atom's unless the density has a maximum there.", "The values leave out spin–orbit coupling."], "values": {"mean_charges_e": {"La": 1.44, "Au": -1.54, "In": -0.94}, "mean_basin_volumes_Å3": {"La": 23.3, "Au": 31.8, "In": 30.8}}, "structure": {"cell": {"a": 5.31, "b": 7.671, "c": 16.168}, "sites": [["La", "4g", 0, 0.2335, 0], ["La", "8l", 0, 0.2536, 0.328], ["Au", "2b", 0, 0.5, 0.5], ["Au", "4i", 0, 0, 0.1693], ["Au", "4j", 0.5, 0, 0.3518], ["In", "2c", 0.5, 0.5, 0]], "relaxed_in": "r²SCAN", "starting_structure": "a calculated one from the Alexandria database"}, "ground_state": {"method": "r²SCAN", "program": "our DFT code", "energy_above_hull_meV_per_atom": 65, "magnetic_order": "none"}, "run_times": {"this_property": ["Our DFT code, r²SCAN single point with Bader charges (12 atoms, 320 k-points): 19 s on 16 vCPUs (AMD EPYC)."]}}